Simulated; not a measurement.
{"formula": "Mg16Al12Ge", "space_group": "Cm", "property": "plasma frequency and Fermi velocity", "method": {"name": "r²SCAN", "program": "The DFT code and BoltzTraP2 26.3.1", "known_error": "In our tests on 28 metals, its plasma frequencies missed the measured ones by 13% in the median and were mostly too high, most of all in the magnets Fe and FeSn, at 1.7 and 2.6 times the measured."}, "notes": ["BoltzTraP2 interpolated the bands from 5848 irreducible k-points. The sums over the Fermi surface are at 300 K, without spin–orbit coupling. The plasma frequency is Drude's, unscreened. All electrons are taken to have one mean free path λ, which isn't calculated. Correlations that make electrons heavier are left out."], "structure": {"cell": {"a": 10.422, "b": 14.558, "c": 9.025, "beta": 123.9}, "sites": [["Mg", "2a", 0, 0, 0], ["Mg", "2a", 0.0036, 0, 0.3482], ["Mg", "2a", 0.3144, 0, 0.0554], ["Mg", "2a", 0.358, 0, 0.6756], ["Mg", "4b", 0.0187, 0.3111, 0.6625], ["Mg", "4b", 0.0438, 0.3664, 0.3529], ["Mg", "4b", 0.2025, 0.2023, 0.0266], ["Mg", "4b", 0.3309, 0.3228, 0.357], ["Mg", "4b", 0.3492, 0.3399, 0.7473], ["Mg", "4b", 0.4475, 0.1536, 0.9481], ["Al", "2a", 0.6416, 0, 0.1791], ["Al", "2a", 0.8248, 0, 0.5347], ["Al", "4b", 0.0981, 0.0936, 0.7128], ["Al", "4b", 0.1846, 0.1866, 0.528], ["Al", "4b", 0.2337, 0.4062, 0.9922], ["Al", "4b", 0.2672, 0.0922, 0.3321], ["Al", "4b", 0.4986, 0.3132, 0.1604], ["Ge", "2a", 0.6601, 0, 0.6853]], "relaxed_in": "r²SCAN", "starting_structure": "a calculated one from the Alexandria database"}, "values": {"plasma_frequency_eV": 3.67, "rms_fermi_velocity_1e5_m_per_s": 5.43, "resistivity_times_mean_free_path_1e-16_ohm_m2": 22.2, "lowest_plasma_frequency_eV": 3.59, "highest_plasma_frequency_eV": 3.81, "resistivity_times_mean_free_path_along_best_axis_1e-16_ohm_m2": 21.3, "resistivity_times_mean_free_path_along_worst_axis_1e-16_ohm_m2": 23.4}, "ground_state": {"method": "r²SCAN", "program": "dft", "energy_above_hull_meV_per_atom": 40, "magnetic_order": "none"}, "notes_on_the_results": {"notes": ["The plasma frequency is 3.81 eV at 12° from c and 3.59 across that direction, with a root mean square of 3.67. On their own k-mesh, these sums have 0.34 states per eV and atom at the Fermi level.", "The resistivity times λ is 21.3 × 10⁻¹⁶ Ω m² at 4° from c, 22.2 at 4° from the normal to the bc plane and 23.4 along b, with a harmonic mean of 22.2."]}, "run_times": {"this_property": ["r²SCAN single point with band energies, 16 runs (29 atoms, 90 k-points): from 37 s (bands at 52 k-points) to 4.7 min (bands at 1,170 k-points) on 16 vCPUs, summing to 45 min.", "BoltzTraP2, band interpolation and Boltzmann transport, 5 runs (29 atoms): from 3 s (9 bands, 52 irreducible k-points) to 17 s (10 bands, 2,062 irreducible k-points) on 4 vCPUs (Intel Xeon), summing to 37 s.", "BoltzTraP2, band interpolation and Boltzmann transport (29 atoms, 10 bands, 5,848 irreducible k-points): 95 s on 32 vCPUs (AMD EPYC).", "Together these used 13 vCPU-hours."]}}